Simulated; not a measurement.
{"formula": "Sc2RhB6", "space_group": "Pbam", "property": "surface energy and work function", "of": {"face": "(0 4 1)", "termination": "B, with RhB2 at 0.14 Å beneath it as cut"}, "method": {"name": "r²SCAN on a slab", "program": "dft", "known_error": "In our r²SCAN tests, work functions were 0.2 eV too low on average and up to 0.7 (37 faces of 16 crystals), and five elements' mean surface energies within 21% of measurement; compounds' are untested."}, "notes": ["The surface stress is rough: in our test on one face of a metal, it went from 0.8 to 1.9 N/m with the mesh and the thickness.", "The cut breaks 32.9 Sc–B (2.48 to 2.73 Å), 12.6 Rh–B (2.27 to 2.32 Å), 11.4 Sc–Sc (2.99 to 3.45 Å), 7.6 B–B (1.73 to 1.83 Å) and 7.6 Sc–Rh (2.78 to 3.06 Å) bonds per nm², for the two new faces together.", "The slab is bare and stoichiometric. A learned potential (PET-OMat) chose its cut and starting positions, from which r²SCAN relaxed it. A reconstruction may have been missed, and no other thickness was tried."], "structure": {"cell": {"a": 8.9, "b": 11.182, "c": 3.452}, "sites": [["Sc", "4g", 0.0558, 0.1261, 0], ["Sc", "4g", 0.1814, 0.4144, 0], ["Rh", "4g", 0.1406, 0.6803, 0], ["B", "4h", 0.0201, 0.287, 0.5], ["B", "4h", 0.0541, 0.5637, 0.5], ["B", "4h", 0.1034, 0.972, 0.5], ["B", "4h", 0.1314, 0.8187, 0.5], ["B", "4h", 0.204, 0.2377, 0.5], ["B", "4h", 0.2478, 0.0782, 0.5]], "relaxed_in": "r²SCAN", "starting_structure": "a calculated one from the Materials Project", "slab": {"atoms": 180, "thickness_A": 10.9, "surface_cell": {"a": 8.9, "b": 17.77, "gamma": 90.0}}}, "values": {"surface_energy_J_per_m2": 2.24, "work_function_eV": 4.24, "tensile_surface_stress_averaged_over_directions_N_per_m": 2.6, "outer_atoms_move_out_from_slab_middle_A": {"B": -0.15}}, "ground_state": {"method": "r²SCAN", "program": "dft", "energy_above_hull_meV_per_atom": 0, "magnetic_order": "none"}, "run_times": {"this_property": ["The learned potential PET-OMat, first guess at the structure, which DFT may not use (36 atoms): 9 s on 4 vCPUs (AMD EPYC).", "The learned potential PET-OMat, screening and relaxations of candidate slabs, 4 runs: from 65 s (at most 112 atoms, 1 face) to 6.7 min (at most 200 atoms, 9 faces) on 16 vCPUs (AMD EPYC), summing to 16 min.", "r²SCAN relaxation in a fixed cell, 4 runs (cell with vacuum): from 68 s (36 atoms, 55 k-points, 6 steps) to 4.2 min (72 atoms, 44 k-points, 7 steps) on 16 vCPUs, summing to 9.3 min.", "r²SCAN single point, 7 runs: from 50 s (36 atoms, 640 k-points) to 5.3 min (180 atoms, 28 k-points, cell with vacuum) on 16 vCPUs (Intel Xeon), summing to 16 min.", "Together these used 11 vCPU-hours.", "These runs were for 4 cuts of its faces together."]}}